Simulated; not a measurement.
{"formula": "Li2TaVSe4", "space_group": "P-6m2", "property": "Bader charges", "method": {"name": "r²SCAN, with Bader's analysis of the density", "program": "our DFT code", "known_error": "In our tests on over 100 crystals, our DFT code's and VASP's mean charges of an element differed by 0.01 e in the median, and by about 0.3 e at most, in perchlorates, where our DFT code's match a calculation with all the electrons."}, "notes": ["A Bader charge is not an oxidation state: in a salt it's usually smaller, and in an alloy it also counts how the atoms share the space.", "Our own script averages the atoms' charges, and gives any maximum of the density on a bond between two like atoms of a non-metal or metalloid to those atoms.", "Electrons between the atoms, as in an electride, count as an atom's unless the density has a maximum there.", "The values leave out spin–orbit coupling.", "The remaining notes are on the crystal's structure and ground state.", "Without a U, r²SCAN can turn an insulating sulfide or selenide with moments into a metal, as r²SCAN did GaV₄S₈ in our tests, though most such metals had no gap in HSE06 either.", "r²SCAN can give a metal moments that are too large, or that the real one lacks, and can choose the wrong order."], "caution": "The crystal's structure or ground state is in some doubt; see the notes after the results.", "values": {"mean_charges_e": {"Li": 0.89, "Ta": 1.45, "V": 1.33, "Se": -1.14}, "mean_basin_volumes_Å3": {"Li": 3.6, "Ta": 15.0, "V": 10.9, "Se": 27.6}}, "structure": {"cell": {"a": 3.514, "c": 13.431}, "sites": [["Li", "2g", 0, 0, 0.254], ["Ta", "1a", 0, 0, 0], ["V", "1b", 0, 0, 0.5], ["Se", "2h", "1/3", "2/3", 0.1229], ["Se", "2i", "2/3", "1/3", 0.3834]], "relaxed_in": "r²SCAN", "starting_structure": "a calculated one from the Open Quantum Materials Database"}, "ground_state": {"method": "r²SCAN", "program": "our DFT code", "energy_above_hull_meV_per_atom": 45, "magnetic_order": "antiferromagnetic"}, "notes_on_the_results": {"notes": ["The remaining notes are on the crystal's structure and ground state.", "In its magnetic order, a distortion shifts atoms by up to 0.02 Å, which is averaged out in the structure that is given."]}, "run_times": {"this_property": ["Our DFT code, r²SCAN single point with Bader charges (32 atoms, 192 k-points, spin-polarised): 3.6 min on 16 vCPUs (Intel Xeon)."]}}